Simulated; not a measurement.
{"formula": "RbLaW2O8", "space_group": "C2/m", "property": "Seebeck coefficient against doping and temperature", "of": {"carriers": "electrons"}, "method": {"name": "Boltzmann equation at a constant relaxation time, on r²SCAN's bands with spin–orbit coupling", "program": "The DFT code and BoltzTraP2 26.3.1", "known_error": "In our only tests with gaps over 1 eV in r²SCAN, on three oxides and TiCoSb, whose gaps reach 2.2 eV, it fell short of all 14 measured coefficients, typically by a third."}, "notes": ["BoltzTraP2 interpolated the bands from 56 k-points that symmetry leaves distinct, and misses further points near the edges by about 3 meV.", "Each mass is that of one parabolic band with as many electrons and the same conductivity or Seebeck coefficient.", "The values without an axis are for grains of all orientations side by side. In so low a symmetry the axes are the conductivity's principal ones, which are found anew at each doping and temperature.", "While one sign of carrier conducts, the coefficient depends on how the relaxation time changes with energy, and not on its length. The second set of values has scattering in proportion to the density of states, which in doped crystals missed measurements by more, nearly always falling short, and sometimes had the wrong sign.", "Doping only moves the Fermi level in the static crystal's bands, which is crude at 10²¹ per cm³. Phonon drag and polarons are left out, and whether the crystal can be so doped or so heated isn't calculated.", "The remaining notes are on the crystal's structure and ground state.", "In a wide-gap oxide of Ti, V, Nb, Ta, Mo or W, the gap in r²SCAN is typically 0 to 15% below the measured edge of absorption, by our tests."], "caution": "Some of these results are doubtful; see the notes after them.", "values": {"net_doping_per_cm3": [1e+18, 1e+19, 1e+20, 1e+21], "seebeck_coefficient_microvolt_per_K": {"300 K": [-730, -531, -332, -125], "600 K": [-763, -565, -366, -163], "900 K": [-798, -600, -401, -203]}, "seebeck_coefficient_with_scattering_by_density_of_states_microvolt_per_K": {"300 K": [-716, -517, -319, -120], "600 K": [-767, -569, -370, -171], "900 K": [-804, -606, -408, -211]}, "seebeck_coefficient_by_axis_microvolt_per_K": {"best conducting": {"300 K": [-720, -522, -322, -114], "600 K": [-748, -549, -350, -144], "900 K": [-774, -576, -377, -176]}, "second": {"300 K": [-739, -540, -341, -133], "600 K": [-776, -578, -379, -178], "900 K": [-817, -618, -420, -224]}, "third": {"300 K": [-768, -570, -371, -166], "600 K": [-805, -606, -408, -207], "900 K": [-841, -643, -445, -247]}}, "conductivity_over_relaxation_time_1e18_per_ohm_m_s": {"300 K": [0.0021, 0.021, 0.21, 1.7], "600 K": [0.0012, 0.012, 0.12, 1.0], "900 K": [0.00086, 0.0086, 0.085, 0.76]}, "conductivity_over_relaxation_time_by_axis_1e18_per_ohm_m_s": {"best conducting": {"300 K": [0.0042, 0.042, 0.41, 3.2], "600 K": [0.0021, 0.021, 0.21, 1.7], "900 K": [0.0014, 0.014, 0.14, 1.2]}, "second": {"300 K": [0.0016, 0.016, 0.16, 1.3], "600 K": [0.00096, 0.0096, 0.095, 0.84], "900 K": [0.00074, 0.0074, 0.074, 0.68]}, "third": {"300 K": [0.00065, 0.0065, 0.065, 0.62], "600 K": [0.0005, 0.005, 0.05, 0.47], "900 K": [0.00044, 0.0044, 0.044, 0.42]}}, "fermi_level_above_the_conduction_band_bottom_eV": {"300 K": [-0.18, -0.12, -0.06, 0.01], "600 K": [-0.4, -0.28, -0.16, -0.03], "900 K": [-0.63, -0.45, -0.27, -0.08]}, "conductivity_mass_in_electron_masses": {"300 K": [13, 13, 13, 16], "600 K": [23, 23, 24, 28], "900 K": [33, 33, 33, 37]}, "seebeck_mass_in_electron_masses": {"300 K": [6.2, 6.2, 6.1, 4.7], "600 K": [4.0, 4.0, 4.0, 3.4], "900 K": [3.5, 3.5, 3.5, 3.3]}, "highest_power_factor_over_relaxation_time_1e10_W_per_m_K2_s": {"300 K": 3.5, "600 K": 2.9, "900 K": 3.1}, "doping_at_that_power_factor_per_cm3": {"300 K": 4e+20, "600 K": 7e+20, "900 K": 1e+21}, "seebeck_coefficient_at_that_power_factor_microvolt_per_K": {"300 K": -200, "600 K": -201, "900 K": -203}, "gap_of_these_bands_eV": 4.04}, "structure": {"cell": {"a": 10.39, "b": 10.941, "c": 7.682, "beta": 126.03}, "sites": [["Rb", "4i", 0.1853, 0, 0.5322], ["La", "4g", 0, 0.1973, 0], ["W", "4h", 0, 0.3369, 0.5], ["W", "4i", 0.3024, 0, 0.0672], ["O", "4i", 0.0836, 0, 0.9084], ["O", "4i", 0.4859, 0, 0.6547], ["O", "8j", 0.0438, 0.2389, 0.3571], ["O", "8j", 0.1667, 0.3745, 0.0519], ["O", "8j", 0.2154, 0.3743, 0.7307]], "relaxed_in": "r²SCAN", "starting_structure": "a measured one from the Crystallography Open Database"}, "ground_state": {"method": "r²SCAN", "program": "dft", "energy_above_hull_meV_per_atom": 0, "magnetic_order": "none"}, "notes_on_the_results": {"notes": ["The electrons are so heavy that they may hop rather than move in bands, which the calculation assumes.", "The bands have a gap of 4.04 eV, against a gap of 4.12 eV without spin–orbit coupling. r²SCAN puts empty f bands too low and filled ones too high, so these results would be unreliable if the narrow f bands of La lay near a band edge, which this calculation doesn't tell.", "Within 0.3 eV of their bottom, the conduction bands have minima at the zone-boundary point k = (0.5, 0.5, 0) (one valley), at Γ (one valley, 0.15 eV higher), at the zone-boundary point k = (0, 0, 0.5) (one valley, 0.16 eV higher), at a point near k = (0.27, 0, −0.05) (2 valleys, 0.26 eV higher) and further off at other points. Here k is in the reciprocal axes of the conventional cell. Valleys with a barrier of under 15 meV between them count as one.", "The highest power factor is sought among the dopings of 10¹⁷ to 10²¹ per cm³ that give the coefficient the carriers' own sign, and leave the Fermi level within 0.5 eV of the gap. At 900 K it is still rising at one of those limits."]}, "run_times": {"this_property": ["r²SCAN+SOC single point with band energies, 2 runs (24 atoms, 3×3×3 k-mesh): 29 s (bands at 37 k-points) and 59 s (bands at 59 k-points) on 16 vCPUs.", "BoltzTraP2, band interpolation and Boltzmann transport (24 atoms, 28 bands, 56 irreducible k-points): 8 s on 4 vCPUs (AMD EPYC).", "BoltzTraP2, band interpolation and search for valleys (24 atoms, 28 bands, 56 irreducible k-points): 3 s on 4 vCPUs (AMD EPYC).", "Together these used 24 vCPU-minutes."]}}